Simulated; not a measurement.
{"formula": "Ag2AsSe5", "space_group": "P1", "property": "orbital make-up of the electronic states", "method": {"name": "r²SCAN+rVV10, with Löwdin's projections of the states", "program": "our DFT code", "known_error": "In our tests on 61 crystals, our DFT code and VASP agreed within 0.05 eV on a centre and 1 point on a share nine times in ten, but another choice of orbitals often changes a share by 10 to 60% of itself, and typically moves a centre by 0.1 eV, or by 0.3 for an early metal's d and 0.7 for a metal's p."}, "notes": ["Our DFT code projects the states on free atoms' orbitals, made orthogonal by Löwdin's method, and our own script averages over energy, so counts and shares are approximate.", "A shell's centre is the mean energy of the middle 80% of its filled states, over all its element's atoms, and its marks are the means around their 10% and 90% points. Its count includes its share of the bonds, so a formally empty shell has one too.", "Energies are from the Fermi level, and states are counted down to −12 eV, or −17 for As 4s, As 4p and Se 4p. A shell may have gaps between its marks, so its centre is a mean and needn't be a level. Weight in a distant band can pull a mark far out, and the centre too.", "Densities of states are of both spins, and are converged to about 5%, except beside narrow peaks and in dips. Those at the Fermi level are averaged over about 0.1 eV, so beside a steep edge they take in its tail.", "The rest of the states lies in shells that aren't named, such as most elements' outer s, or in no orbital, as between the atoms. Most metals' empty p shells aren't projected on, so their neighbours' counts and shares take in part of that weight.", "These states are calculated without spin–orbit coupling, which would split Se 4p."], "structure": {"cell": {"a": 5.564, "b": 6.197, "c": 7.408, "alpha": 64.46, "beta": 71.89, "gamma": 79.84}, "sites": [["Ag", "1a", 0, 0, 0], ["Ag", "1a", 0.4497, 0.4781, 0.3789], ["As", "1a", 0.5155, 0.5691, 0.9369], ["Se", "1a", 0.0416, 0.2472, 0.6142], ["Se", "1a", 0.1848, 0.9043, 0.3044], ["Se", "1a", 0.5283, 0.1459, 0.1895], ["Se", "1a", 0.7124, 0.5371, 0.5994], ["Se", "1a", 0.868, 0.574, 0.0458]], "relaxed_in": "r²SCAN+rVV10", "starting_structure": "a calculated one from the Alexandria database"}, "values": {"filled_shells": {"Ag 4d": {"electrons_per_atom": 9.8, "centre_eV": -4.0, "lower_mark_eV": -5.1, "upper_mark_eV": -2.4}, "As 4s": {"electrons_per_atom": 1.8, "centre_eV": -10.89, "lower_mark_eV": -15.3, "upper_mark_eV": -4.1}, "As 4p": {"electrons_per_atom": 2.9, "centre_eV": null, "lower_mark_eV": null, "upper_mark_eV": -1.5}, "Se 4p": {"electrons_per_atom": 4.3, "centre_eV": -3.23, "lower_mark_eV": -6.5, "upper_mark_eV": -0.8}}, "states_at_the_fermi_level_per_eV_per_atom": 0.45, "mean_states_per_eV_per_atom_in_ranges_from_the_fermi_level": {"−1.5 to 0 eV": 0.57, "−0.3 to 0 eV": 0.38, "0 to 0.3 eV": 0.41, "0 to 1.5 eV": 0.16}, "shares_at_the_fermi_level_percent": {"Se 4p": 79, "Ag 4d": 14, "As 4p": 2, "As 4s": 1, "the rest": 4}, "states_at_the_fermi_level_per_eV_per_atom_of_its_element": {"Ag 4d": 0.26, "As 4s": 0.018, "As 4p": 0.067, "Se 4p": 0.57}}, "ground_state": {"method": "r²SCAN+rVV10", "program": "our DFT code", "energy_above_hull_meV_per_atom": 148, "magnetic_order": "none"}, "notes_on_the_results": {"notes": ["Part of As 4p lies far down, among the s bands, which pull its lower mark down to −10.7 eV, and can pull its centre too, which comes out at −4.28 eV, so neither is given as a value.", "Within 1.5 eV of the Fermi level the density of states, per eV and atom and averaged over about 0.1 eV, is highest (0.86) at −1.10 eV. Unaveraged, it is under 0.002, as in a gap or a very light band, from about +0.33 to +1.18 eV."]}, "run_times": {"this_property": ["Our DFT code, r²SCAN+rVV10 single point with density of states (8 atoms, 294 k-points, 1,560-point k-mesh for the density of states): 2.0 min on 16 vCPUs (AMD EPYC)."]}}